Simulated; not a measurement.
{"formula": "La8Si3Te4S", "space_group": "R-3m", "property": "plasma frequency and Fermi velocity", "method": {"name": "r²SCAN+rVV10", "program": "The DFT code and BoltzTraP2 26.3.1", "known_error": "In our tests on 28 metals, its plasma frequencies missed the measured ones by 13% in the median and were mostly too high, most of all in the magnets Fe and FeSn, at 1.7 and 2.6 times the measured."}, "notes": ["BoltzTraP2 interpolated the bands from 146 irreducible k-points. The sums over the Fermi surface are at 300 K, without spin–orbit coupling. The plasma frequency is Drude's, unscreened. All electrons are taken to have one mean free path λ, which isn't calculated. Correlations that make electrons heavier are left out."], "values": {"plasma_frequency_eV": 2.93, "rms_fermi_velocity_1e5_m_per_s": 5.78, "resistivity_times_mean_free_path_1e-16_ohm_m2": 33.4, "lowest_plasma_frequency_eV": 2.73, "highest_plasma_frequency_eV": 3.03, "resistivity_times_mean_free_path_along_best_axis_1e-16_ohm_m2": 31.9, "resistivity_times_mean_free_path_along_worst_axis_1e-16_ohm_m2": 36.8}, "structure": {"cell": {"a": 8.853, "c": 22.343}, "sites": [["La", "6c", 0, 0, 0.2419], ["La", "18h", 0.1653, 0.8347, 0.0927], ["Si", "9d", 0.5, 0, 0.5], ["Te", "3a", 0, 0, 0], ["Te", "9e", 0.5, 0, 0], ["S", "3b", 0, 0, 0.5]], "relaxed_in": "r²SCAN+rVV10", "starting_structure": "a calculated one from the Alexandria database"}, "ground_state": {"method": "r²SCAN+rVV10", "program": "dft", "energy_above_hull_meV_per_atom": 9, "magnetic_order": "none"}, "notes_on_the_results": {"notes": ["The plasma frequency is 3.03 eV in the ab plane and 2.73 along c, with a root mean square of 2.93. On their own k-mesh, these sums have 0.31 states per eV and atom at the Fermi level.", "The resistivity times λ is 31.9 × 10⁻¹⁶ Ω m² in the ab plane and 36.8 along c, with a harmonic mean of 33.4."]}, "run_times": {"this_property": ["r²SCAN+rVV10 single point with band energies, 5 runs (16 atoms, 98 k-points): from 25 s (bands at 49 k-points) to 4.2 min (bands at 320 k-points) on 16 vCPUs, summing to 7.8 min.", "BoltzTraP2, band interpolation and Boltzmann transport, 3 runs (16 atoms, 4 bands): from 2 s (28 irreducible k-points) to 3 s (146 irreducible k-points) on 4 vCPUs (Intel Xeon), summing to 7 s.", "Together these used 2.1 vCPU-hours."]}}